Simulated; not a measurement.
{"formula": "Rb2Li2SiO4", "space_group": "P-1", "property": "large polarons", "method": {"name": "r²SCAN, by Fröhlich's model and Feynman's solution of it, from the band masses, the Born charges and the vibrations at Γ", "program": "dft", "known_error": "In our tests on six simple semiconductors and halides, the electrons' coupling lay within 20% of the value that follows from measurements in five (listed by Devreese, arXiv:cond-mat/0004497) and was half of it in CuCl (whose measured phonon we took from memory), and holes, edges of d or f bands and compounds of Pb, Bi or Po weren't tested."}, "notes": ["Masses are in electron masses, at the polar phonons' energy from each band edge, and α is the Fröhlich coupling. The model leaves out short-range forces, which can trap a carrier whatever its α.", "Here k is in the reciprocal vectors of the cell that is given.", "The remaining notes are on the crystal's structure and ground state.", "The gap in r²SCAN is typically 20 to 30% too narrow, by our tests."], "caution": "Some of these results are doubtful; see the notes after them.", "values": {"electron_frohlich_coupling": 3.5, "electron_polaron_binding_meV": 150, "electron_polaron_mass_m_e": 1.0, "hole_frohlich_coupling": 12.3, "hole_polaron_binding_meV": null, "hole_polaron_mass_m_e": null, "mean_longitudinal_polar_phonon_meV": 41}, "structure": {"cell": {"a": 5.458, "b": 5.634, "c": 8.672, "alpha": 83.65, "beta": 74.92, "gamma": 85.94}, "sites": [["Rb", "2i", 0.025, 0.1521, 0.2651], ["Rb", "2i", 0.2911, 0.7256, 0.0205], ["Li", "2i", 0.1971, 0.593, 0.4197], ["Li", "2i", 0.4287, 0.1857, 0.4387], ["Si", "2i", 0.3535, 0.3137, 0.72], ["O", "2i", 0.1398, 0.3581, 0.6128], ["O", "2i", 0.2298, 0.2057, 0.9023], ["O", "2i", 0.4196, 0.8663, 0.3807], ["O", "2i", 0.4994, 0.5598, 0.7191]], "relaxed_in": "r²SCAN", "starting_structure": "a calculated one from the Materials Project"}, "ground_state": {"method": "r²SCAN", "program": "dft", "energy_above_hull_meV_per_atom": 0, "magnetic_order": "none"}, "notes_on_the_results": {"notes": ["ε∞ is 2.62 and ε₀ is 8.17, and 1/ε∞ − 1/ε₀, as a mean over directions, is 0.259. The longitudinal polar modes that screen most lie between 18 and 118 meV. One mean stands for them only roughly.", "Electrons, at Γ: the conductivity mass is 0.47, and α uses ⟨√m⟩² = 0.47. Summed over the polar modes, α is 3.50, and with a mean phonon of 41 meV the length √(ħ/2mω) is 14.2 Å. The polaron is bound by 150 meV, and its mass is 1.0.", "Holes, at a point near k = (0.01, 0.19, −0.34): the conductivity mass is 4.3, and α uses ⟨√m⟩² = 5.9. Summed over the polar modes, α is 12.27, and with a mean phonon of 41 meV the length √(ħ/2mω) is 4.0 Å. The polaron is bound by 774 meV, and its mass is 5700. With the band's anisotropy, the coupling is taken to add to the polaron's mass as α = 16.74 would in a round band. By direction and band, the masses run from about 2.0 to 38 or more, so one mass stands for them only roughly. The polaron's binding and mass count as no value, since so strongly coupled a carrier may well trap itself and hop, which a large polaron's model doesn't describe."]}, "run_times": {"this_property": ["r²SCAN DFPT Γ-point phonons, permittivity and Born charges with their ground state (18 atoms, 36 k-points, further k-points of its own for the field's response): 1.7 min on 4 vCPUs (Intel Xeon 6975P-C).", "r²SCAN single point with band energies, 2 runs (18 atoms, 36 k-points): 11 s (bands at 189 k-points) and 17 s (bands at 392 k-points) on 16 vCPUs (Intel Xeon).", "Together these used 14 vCPU-minutes."]}}